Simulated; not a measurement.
{"formula": "CsHgF2", "space_group": "P2_1/c", "property": "relaxed structure and formation energy", "method": {"name": "r²SCAN", "program": "dft", "known_error": "On oxides and halides in our tests, it missed measured formation enthalpies by 0.07 eV per atom and volumes by 1% on average. Its competing phases and elements may have used any of our builds. Put on one zero, their energies agreed within 0.13 meV per atom in nine of ten, but about one magnetic run in fifty ended in another state."}, "notes": ["The values with spin–orbit coupling rest on a further run, with no atom moved. All the others leave it out.", "The hull is built from a list of measured and predicted phases of these elements, in the same method. Most of those were relaxed by a learned potential and then loosely by DFT, which in a few left the potential's cell as it was.", "A label such as F1 counts that element's sites, in the structure's order.", "The formation energy is relative to bcc Cs, solid Hg and F₂ molecules.", "Our list of phases has no other structure of this formula, so none was compared.", "The gap of a halide in r²SCAN is typically 25 to 35% too narrow, by our tests."], "structure": {"cell": {"a": 7.552, "b": 7.275, "c": 8.217, "beta": 119.22}, "sites": [["Cs", "4e", 0.1853, 0.0954, 0.2634], ["Hg", "4e", 0.3846, 0.5895, 0.3511], ["F", "4e", 0.1245, 0.7125, 0.1219], ["F", "4e", 0.4379, 0.1395, 0.6542]], "relaxed_in": "r²SCAN", "before_relaxation": {"source": "a calculated one from the Alexandria database", "space_group": "P2_1/c", "cell": {"a": 7.833, "b": 7.434, "c": 8.431, "beta": 119.5}, "sites": [["Cs", "4e", 0.1902, 0.1009, 0.2638], ["Hg", "4e", 0.3876, 0.5931, 0.3536], ["F", "4e", 0.1197, 0.7203, 0.1409], ["F", "4e", 0.435, 0.1403, 0.6537]]}}, "values": {"formation_energy_eV_per_atom": -2.073, "energy_above_hull_meV_per_atom": 36, "cohesive_energy_eV_per_atom": 2.8, "band_gap_eV": 3.04, "gap_is_direct": false, "least_direct_gap_eV": 3.06, "density_g_per_cm3": 6.26, "volume_Å3_per_atom": 24.63, "magnetic_order": "none", "formation_energy_with_spin_orbit_eV_per_atom": -2.07, "band_gap_with_spin_orbit_eV": 3.03, "least_direct_gap_with_spin_orbit_eV": 3.05, "dimensions_of_bonding": 3, "is_polar": false, "nearest_neighbours_Å": {"Hg–F": 2.14, "Cs–F": 2.84}, "neighbours": {"Cs": "6 F at 2.84 to 3.20 Å [1 more F at 3.90 Å]", "Hg": "3 F (1 at 2.14, 1 at 2.40 and 1 at 2.49 Å) and 1 Hg at 2.56 Å [HgF₃, with angles of 85, 94 and 106°]", "F1": "1 Hg at 2.14 Å and 3 Cs (1 at 2.97, 1 at 3.04 and 1 at 3.20 Å)", "F2": "2 Hg at 2.40 and 2.49 Å (146° apart) and 3 Cs (1 at 2.84, 1 at 3.10 and 1 at 3.14 Å)"}, "shortest_distances_of_other_pairs_Å": {"Cs–Hg": 3.8}, "lowest_mixture_of_other_formulas": [{"formula": "Cs2HgF4", "space_group": "I4/mmm", "share_of_atoms": 0.875, "formation_energy_eV_per_atom": -2.41, "structure_is_from": "the Materials Project"}, {"formula": "Hg", "share_of_atoms": 0.125}], "energy_above_that_mixture_meV_per_atom": 36}, "notes_on_the_results": {"notes": ["DFT reaches this structure both by itself and after a learned potential has taken the relaxation's first steps. No distortion of lower symmetry was looked for, except any that an order of spins or orbitals brings, so the crystal may be unstable against one.", "Through its 3 F, Hg shares corners with 2 Hg (Hg–F–Hg 146°). That count leaves out Cs.", "No moments survive from a start with parallel spins.", "The band gap is indirect, from Γ to the zone-boundary point k = (0.5, 0, 0). The least direct gap lies at the zone-boundary point k = (0.5, 0, 0). Here k is in the reciprocal axes of the conventional cell."]}, "run_times": {"relaxation_and_ground_state": ["The learned potential PET-MAD, first guess at the structure, which DFT may not use (16 atoms): 12 s on 4 vCPUs (Intel Xeon).", "r²SCAN single point, 3 runs (16 atoms): from 14 s (16 k-points) to 30 s (36 k-points, spin-polarised) on 4 vCPUs (Intel Xeon), summing to 70 s.", "r²SCAN single point (16 atoms, 5×5×5 k-mesh): 15 s on 16 vCPUs (Intel Xeon).", "r²SCAN relaxation (16 atoms, 36 k-points, 7 steps): 17 s on 16 vCPUs (Intel Xeon).", "r²SCAN relaxation (16 atoms, 16 k-points, 7 steps): 25 s on 4 vCPUs (Intel Xeon).", "r²SCAN single point with band energies, 2 runs (16 atoms, 36 k-points): 10 s (bands at 31 k-points) and 15 s (bands at 85 k-points) on 16 vCPUs.", "r²SCAN+SOC single point with band energies (16 atoms, 16 k-points, bands at 11 k-points): 19 s on 16 vCPUs (Intel Xeon).", "Together these used 27 vCPU-minutes."]}}